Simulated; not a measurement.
{"property": "migration barrier of a dopant or an impurity", "host": "AlN", "host_structure": "wurtzite", "guest": "Br", "defect": "interstitial Br", "charge": 1, "unpaired_electrons": 0, "choice_of_charge": "A rough first look in r²SCAN tried the charges +1 and −1. This one was taken as the lowest of those over part of the gap. It needn't be the stable one at a given Fermi level.", "definition": "The highest point of the lowest path that was found on which the guest can travel without end in at least one direction, counted from the defect's lowest form (a form is a relaxed local minimum), at a fixed charge and spin. As for diffusion in equilibrium, the path needn't pass through that form, though a guest that starts there has to get out of it first. The guest may take a host atom's site while that atom stays beside it (within 3.3 Å for the lowest form, unless the path has a lower one, and about 4.7 Å on the way, or 0.3 Å more in the larger cell). It leaves out the energy to form the defect, and any trapping at others.", "method": "Plane-wave PAW DFT in our DFT code, on the host's r²SCAN lattice, with the supercell fixed and all atoms free. Forms were relaxed from many starts and joined by climbing-image elastic bands, in r²SCAN at 420 eV, in 96 sites with one mean-value k-point. The search then went on from its low forms and hops in 300 sites with the Γ point. In all it took 133 relaxations and 114 bands in r²SCAN. r²SCAN's barrier is from single points on the deciding structures, at 520 eV with one mean-value k-point. HSE06's adds to each of those the change from r²SCAN to HSE06 in the 96-site cell, where both relaxed the forms and the bands. HSE06 had no search of its own. The barrier has no spin polarisation. Single points at 420 eV, with the searches' k-points, then tested the lowest form and the highest saddle against r²SCAN's triplet and, if that lay under 2.5 eV above, against a start with opposite spins. Warnings about magnetism can come from those. A charged cell has a uniform background, and no correction, which would nearly cancel in a barrier. There is no zero-point, thermal, spin–orbit or added dispersion term.", "known_errors": "Against measured barriers of interstitials, r²SCAN missed 13 in covalent semiconductors, mostly silicon, by 0.11 eV on average (at worst 0.75 too low); 5 of H, Li and He in TiO₂, SnO₂ and In₂O₃ by 0.42 eV on average (at worst 1.15 too low); and 10 loosely measured ones, most in nitrides, by 0.43 eV on average (at worst 1.15 too low). HSE06 did about as well. None was of a halogen or in HfO₂, ZrO₂ or Al₂O₃, and a measured barrier can include trapping or be along a harder direction. The search can miss a lower form or path. A second one, with other random starts and twice the effort, moved 3 of 97 barriers by over 0.1 eV. VASP, on the same structures, came within 0.02 eV of 18 r²SCAN barriers of closed-shell defects in hosts with a gap, on average, and 0.11 at worst.", "doubts": ["Some of these results are doubtful; see the notes after them."], "migration_barrier_eV": {"r2SCAN": 1.67, "HSE06": 1.74}, "r2SCAN_barrier_is_for_travel": "in all three dimensions", "directions": {"about": "These are r²SCAN's as relaxed, and those by extent count from form A. Directions and planes are in the conventional cell, and stand for their equivalents, which together may span more dimensions than one path does. All but the lowest had a lighter search, and so are upper bounds.", "r2SCAN_barriers_by_extent_of_travel_eV": {"in all three dimensions": 1.66}, "if_it_never_rests_on_a_host_site": {"r2SCAN_barrier_eV": 1.4, "from_a_form_whose_r2SCAN_energy_is_eV": 0.26, "which_is": "Br 0.8 Å from a site of N, with a displaced N atom 1.8 Å from it. Nearest to the guest are 1 N at 1.81 Å."}}, "path": {"about": "Structures and energies here are r²SCAN's as relaxed, before the final single points, and energies count from form A. A letter stands for all of a form's copies by symmetry, and a hop may be taken either way. Up to five of the lowest forms are listed, with those on the path. Other atoms than those named may lie well off their sites.", "forms": {"A": {"r2SCAN_energy_eV": 0.0, "is": "Br on a site of N, with a displaced N atom 3.8 Å from it. Nearest to the guest are 4 Al at 2.35 to 2.44 Å and 1 N at 2.88 Å."}, "B": {"r2SCAN_energy_eV": 0.19, "is": "Br on a site of N, with a displaced N atom 3.1 Å from it. Nearest to the guest are 4 Al at 2.36 to 2.47 Å."}, "C": {"r2SCAN_energy_eV": 0.2, "is": "Br on a site of N, with a displaced N atom 3.2 Å from it. Nearest to the guest are 4 Al at 2.35 to 2.51 Å."}, "D": {"r2SCAN_energy_eV": 0.26, "is": "Br 0.8 Å from a site of N, with a displaced N atom 1.8 Å from it. Nearest to the guest are 1 N at 1.81 Å."}, "E": {"r2SCAN_energy_eV": 0.47, "is": "Br on a site of N, with a displaced N atom 2.6 Å from it. Nearest to the guest are 4 Al at 2.28 to 2.47 Å and 1 N at 2.65 Å."}, "F": {"r2SCAN_energy_eV": 0.77, "is": "Br 0.3 Å from a site of N, with a displaced N atom 2.4 Å from it. Nearest to the guest are 4 Al at 2.27 to 2.57 Å and 1 N at 2.41 Å."}, "G": {"r2SCAN_energy_eV": 1.22, "is": "Br between the sites. Nearest to the guest are 1 N at 1.83 Å, 1 Al at 2.21 Å and 1 N at 2.27 Å."}, "H": {"r2SCAN_energy_eV": 1.35, "is": "Br between the sites, with a displaced Al atom 2.2 Å from it. Nearest to the guest are 1 N at 1.83 Å, 1 Al at 2.21 Å and 1 N at 2.27 Å."}, "I": {"r2SCAN_energy_eV": 1.52, "is": "Br 0.7 Å from a site of N, with a displaced N atom 1.8 Å from it. Nearest to the guest are 1 N at 1.76 Å."}}, "hops": [{"hop": 1, "between": ["B", "A"], "largest_moves": "N by 1.3 Å", "r2SCAN_energies_along_it_eV": [0.19, 0.42, 0.79, 0.51, 0.1, 0.0]}, {"hop": 2, "between": ["D", "A"], "largest_moves": "N by 2.0 Å and Br by 0.7 Å", "r2SCAN_energies_along_it_eV": [0.26, 0.55, 1.29, 0.87, 0.4, 0.29, 0.0]}, {"hop": 3, "between": ["H", "D"], "largest_moves": "Al by 1.6 Å and Br by 1.2 Å", "r2SCAN_energies_along_it_eV": [1.35, 1.66, 1.45, 1.06, 0.7, 0.38, 0.26], "is_the_highest": true}, {"hop": 4, "between": ["G", "H"], "largest_moves": "Br by 1.0 Å", "r2SCAN_energies_along_it_eV": [1.22, 1.36, 1.61, 1.45, 1.35]}, {"hop": 5, "between": ["G", "I"], "largest_moves": "N by 0.9 Å and Br by 0.5 Å", "r2SCAN_energies_along_it_eV": [1.22, 1.43, 1.59, 1.56, 1.52]}], "a_sequence_of_hops_that_repeats": [1, 2, 3, 4, 5, 5, 4, 3, 2, 1], "at_the_highest_saddle": "Nearest to the guest are 1 N at 1.89 Å, 1 N at 2.16 Å and 1 Al at 2.22 Å."}, "r2SCAN_as_relaxed_by_sites_in_the_supercell_eV": {"96": 1.47, "300": 1.66, "96, for the larger cell's form and saddle": 1.56}, "structures": {"about": "The cells are the host's r²SCAN ones. The atoms are those within 4.5 Å of the guest, in Å from it, as r²SCAN relaxed them. The saddle needn't lie beside the lowest form.", "space_group": "P6_3mc (186)", "conventional_cell_ang": [[3.107, 0.0, 0.0], [-1.553, 2.69, 0.0], [0.0, 0.0, 4.978]], "supercell_ang": [[0.0, 0.0, 14.935], [15.533, 0.0, 0.0], [-7.767, 13.452, 0.0]], "lowest_form": ["Br 0.00 0.00 0.00", "Al -0.02 2.16 0.93", "Al 1.87 -1.11 0.94", "Al -1.91 -1.15 0.94", "Al -0.02 -0.02 -2.44", "N -0.88 -1.13 2.50", "N -0.02 1.84 -2.40", "N 1.58 -0.95 -2.40", "N -1.62 -0.95 -2.39", "N 1.56 2.72 0.19", "N 3.15 -0.02 0.18", "N -1.60 2.71 0.19", "N 1.56 -2.75 0.19", "N -3.17 -0.02 0.16", "N -1.62 -2.79 0.16", "N 0.00 1.83 2.74", "Al 0.18 0.04 3.33", "N 1.69 -0.93 2.74", "Al 1.53 2.68 -1.73", "Al 3.10 -0.03 -1.73", "Al -1.58 2.68 -1.73", "Al 1.53 -2.72 -1.73", "Al -3.14 -0.03 -1.73", "Al -1.59 -2.73 -1.73", "Al 3.10 1.78 0.80", "Al -3.14 1.77 0.79", "Al -0.04 -3.63 0.81", "N -2.40 -1.21 2.68", "N 3.08 1.77 -2.30", "N -3.12 1.77 -2.31", "N -0.02 -3.61 -2.31", "N 3.09 1.78 2.70"], "highest_saddle": ["Br 0.00 0.00 0.00", "N 1.25 0.72 -1.22", "N -0.96 -0.55 1.86", "Al -1.85 -1.07 -0.60", "Al 0.76 0.44 2.23", "Al 2.48 -0.46 -0.36", "Al 0.85 2.38 -0.36", "N 2.34 -0.45 1.57", "N 0.78 2.25 1.57", "N -0.93 -2.55 -1.03", "N -2.67 0.46 -1.03", "Al 0.81 0.47 -3.00", "Al 0.73 -3.17 -0.36", "Al -2.37 2.22 -0.36", "N 2.29 -2.24 -0.96", "N -0.79 3.10 -0.96", "Al -0.84 -2.35 2.22", "Al -2.45 0.45 2.22", "N -0.82 -0.47 -3.37", "N 0.73 -3.15 1.54", "N -2.36 2.20 1.54", "Al -0.81 -2.33 -2.92", "Al -2.43 0.46 -2.92", "Al 2.30 -2.25 2.14", "Al -0.80 3.11 2.14", "N 3.97 0.45 -0.96", "N 2.38 3.21 -0.96", "N 0.75 0.43 4.09", "Al -4.18 -0.38 -0.31", "Al -2.42 -3.43 -0.31", "N 2.34 -0.49 -3.50", "N 0.75 2.27 -3.50", "N -2.39 -3.21 1.55", "N -3.98 -0.46 1.55", "Al 2.31 -2.25 -2.87", "Al -0.80 3.13 -2.87", "Al 3.88 0.44 2.16", "Al 2.32 3.14 2.16", "N -3.79 -2.19 -0.91"]}, "notes_on_the_results": {"doubts": ["In r²SCAN another form that isn't compact lies up to 0.2 eV below the one that the barrier counts from. It isn't the zero here, so the barrier may be too low by that much, or the defect may break up before it travels."]}, "warnings_in_any_run_including_those_set_aside": {"cutoff_below_recommended": "The cutoff of 420 eV is below the recommended 500 eV.", "neb_end_point": "The first end point is at least 0.958 eV higher than another geometry on the same side of the energy maximum, so the barrier from this end point is underestimated.", "lost_moment": "An atom or the cell lost its initial magnetic moment."}, "run_times": ["a first look at one charge, with several r²SCAN relaxations side by side, in our DFT code (97 atoms): 128 s on 16 vCPUs (AMD EPYC).", "a stretch of the search, which is many r²SCAN relaxations and elastic bands, in our DFT code, 4 runs (97 to 301 atoms): 1,143 to 6,761 s each on 16 vCPUs (AMD EPYC).", "r²SCAN single point, in our DFT code, 2 runs (97 atoms): 14 s each on 16 vCPUs (AMD EPYC).", "r²SCAN single point, at the higher cutoff and on the finer mesh, in our DFT code, 5 runs (301 atoms): 46 to 47 s each on 16 vCPUs (AMD EPYC).", "relaxations in r²SCAN and then in HSE06, in our DFT code, 2 runs (97 atoms): 51 to 53 s each on 16 vCPUs (AMD EPYC).", "elastic bands in r²SCAN and then in HSE06, with their ends' relaxations, in our DFT code, 3 runs (97 atoms): 200 to 265 s each on 16 vCPUs (AMD EPYC).", "HSE06 single point, in our DFT code (97 atoms): 45 s on 16 vCPUs (AMD EPYC).", "r²SCAN single points that test a closed shell against spin-polarised states, in our DFT code, 3 runs (97 to 301 atoms): 34 to 131 s each on 16 vCPUs (AMD EPYC)."]}